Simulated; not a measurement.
{"title": "Solution and diffusion of N in amorphous Ta₄N", "host": "amorphous Ta₄N", "guest": "N", "method": "Plane-wave PAW DFT in VASP 6.6.1, as means over periodic cells of 100 to 120 atoms that learned potentials quenched. The learned potential PET-MAD-S 1.6 mapped the guest's sites and hops. r²SCAN chose among them, and relaxed the lowest site and the highest saddle. PBEsol and RPBE are single points on those structures, scaled to their own volumes of the host, and may themselves prefer others. The searches, relaxations and vibrations used 400 eV, the k-point (¼, ¼, ¼), Gaussian smearing of 0.15 eV and, for most elements, cheaper PAW files. The final single points used 500 eV, a shifted 2×2×2 mesh and smearing of 0.1 eV, extrapolated to none, with the files N_GW_new, Ta_pv. Atoms were moved without spin. r²SCAN's final run was repeated from starting moments for the glass alone, and for another structure if that or a rough test of its own gained over 0.01 eV. The lower counts, and the other methods have no spin. r²SCAN favours moments, so a few μB in a cell needn't mean that the real glass is magnetic. The potential's own forces on the glass alone were subtracted from it, and we added weak springs against the glass's rearrangements, which it puts too low. Sites and tops were ranked by DFT's single points, less the potential's estimate of their further relaxation, and it also chose the steps of DFT's relaxations. The highest saddle was converged on DFT's forces, has a negative curvature along its mode, and was relaxed to both sides. The energies of the other sites and tops are r²SCAN's single points at structures that the potential relaxed, and so are too high, and can lie over the converged saddle. The chain's neighbours and jumps are all the potential's, and its sample of places is spread evenly over the potential's ranking.", "lab_check": "This sort of case hasn't been checked against measurements. For H in metallic glasses, the same calculation mostly gave barriers that were too high, by 30 to 80%, and too low a D.", "known_errors": "Six cells with H, O or F were repeated in r²SCAN in four ways: on a 3×3×3 mesh, at 600 eV with more exact PAW files, relaxed on the final settings, and in a second program (our DFT code). The activation energy of diffusion moved by at most 0.08 eV or 6%, and the solution energy by at most 0.03 eV or 14% for H, and 0.11 eV or 3% for O and F. The search can err by more. A harder map, from another seed, changed neither energy in three cells with H. In six with O or F it left the solution energy alone, and changed the activation energy by −7 to +3%, or once by −13% through a fall of the glass's own. In three with Cl it moved the solution energy by −0.9 to +0.2 eV (up to 70%), and the activation energy by −8 to +39%. Relaxing four more sites in DFT gave a lower total energy in 2 of 12 cells with O or F, by 8 and 24% of the activation energy, perhaps through falls of the glass's own. No other guest had these tests. They came before a further search, with the guest in each host atom's place, which a cell names if it had it. Between the cells of one glass, the activation energy of diffusion has a standard deviation of about 15%. The solution energy's is 0.06 eV for H in alloys and 0.2 eV in nitrides and carbides (of a typical 0.4 eV), 0.2 to 0.3 eV for N, O and F (about 10%), 0.3 to 0.4 eV for B, C and Cl (35 to 50%), and 0.2, 0.45 and 0.7 eV for He, S and Ar (about 20%). Br's is 0.7 eV, as large as its typical value. A smaller difference between two hosts may be chance.", "the_host": {"cells": "3 periodic cells with no surface, chosen from four or five for a low energy and no strong Bragg peak, though so small a cell can be partly ordered or demixed. Learned potentials quenched them from the melt (NEP89, under 1 GPa, at about 200 K/ps; PET-MAD-S 1.6 at about 300 K/ps), with springs to keep hot anions from pairing. The learned PET-MAD-S 1.6 annealed each briefly and kept whichever of 650 or more local disturbances, swaps of unlike atoms among them, lowered it, and r²SCAN relaxed it to about zero stress, in our DFT code, which also gave its density and modulus. Such a glass can still settle further, and a deposited film can be more porous, less pure or crystalline.", "atoms_in_a_cell": {"N": 20, "Ta": 80}, "density_g_cm3": 15.5, "rough_bulk_modulus_GPa": 220.0}, "definitions": "The guest is one added, neutral atom in a cell of fixed size. No atom is taken out, so a slow reaction with the film could end lower. Its solution energy is that of the lowest site found, over the glass and one atom's share of N₂ gas, in the same method. The activation energy of permeation is that of the highest saddle on the lowest chain of hops found that repeats without end, in whichever direction is easiest, from the same zero, and can be negative. That of diffusion is the difference of the two. Both are for a dilute guest that has found the lowest site, with no pores, surfaces or other guests, and none of the three includes vibrations. A chain restores the glass once in each period, so any easier way that leaves it changed, as by trading places with its atoms, is missed. Sites at which the potential shows that the glass has had a fall of its own aren't used. Where DFT still finds that the glass's moves at the site or the saddle lower it without the guest, that energy counts from the lower glass. The guest's own damage can hide such a fall, and none is taken out of the total energies of the chain and the other places. Vibrations are the guest's own, harmonic, with the host held, and at the saddle the two highest count. All three can be real there, since the unstable mode also moves the host. A zero-point term is to be added to its energy. D can be off by several orders of magnitude, and by most when cold. It's the chain's mean squared jump times the quantum harmonic rate from the lowest site over the highest saddle, with no tunnelling, no other sites filled and no other saddles. Its mean over the cells is geometric. A partial volume comes from the rise in pressure and the host's rough bulk modulus, and so does the estimated change at a relaxed volume, which isn't included in any value. Neighbours are at most 15% farther than the nearest atom, or 28% once each distance is divided by the sum of the two covalent radii. atoms_near gives the x, y and z from the guest, in Å, of the atoms within 3.4 Å. Charges are Bader's.", "means_over_the_cells": {"solution_energy_eV": {"r²SCAN": -2.84, "PBEsol": -2.94, "RPBE": -2.16}, "activation_energy_of_permeation_eV": {"r²SCAN": -0.67, "PBEsol": -0.78, "RPBE": -0.17}, "activation_energy_of_diffusion_eV": {"r²SCAN": 2.17, "PBEsol": 2.17, "RPBE": 1.99}, "zero-point_terms_eV": {"r²SCAN": {"solution_energy": 0.02, "activation_energy_of_permeation": -0.01, "activation_energy_of_diffusion": -0.03}}, "log10_of_D_in_m²_per_s": {"25 °C": {"r²SCAN": -43.0, "PBEsol": -43.0, "RPBE": -40.0, "spread": 3.0}, "100 °C": {"r²SCAN": -35.6, "PBEsol": -35.7, "RPBE": -33.2, "spread": 2.4}, "400 °C": {"r²SCAN": -22.6, "PBEsol": -22.6, "RPBE": -21.3, "spread": 1.3}}, "log10_of_the_ideal_gas's_pressure_in_bar_that_half_fills_the_lowest_site": {"25 °C": {"r²SCAN": -87.1, "PBEsol": -90.8, "RPBE": -64.3, "spread": 26.5}, "100 °C": {"r²SCAN": -67.8, "PBEsol": -70.7, "RPBE": -49.6, "spread": 21.1}, "400 °C": {"r²SCAN": -33.6, "PBEsol": -35.3, "RPBE": -23.5, "spread": 11.7}}}, "methods_agree_on_the_sign_of": {"solution_energy": true, "activation_energy_of_permeation": true}, "methods'_spread_as_a_%_of_the_activation_energy_of_diffusion": 8, "by_cell": {"cell 1": {"search": "On the potential, 220 starts, 100 shakes of the lower sites and 347 rough paths gave sites at 151 places over 1 Å apart, and 59 saddles. No saddles were found to join 4 of the paths that were refined, which count by their highest points.", "solution_energy_eV": {"r²SCAN": -2.92, "PBEsol": -3.01, "RPBE": -2.28}, "activation_energy_of_permeation_eV": {"r²SCAN": -0.75, "PBEsol": -0.92, "RPBE": -0.24}, "activation_energy_of_diffusion_eV": {"r²SCAN": 2.17, "PBEsol": 2.1, "RPBE": 2.04}, "r²SCAN": {"lowest_site": {"neighbours_Å": "Ta 2.08, Ta 2.09, Ta 2.11, Ta 2.14, Ta 2.15", "charge_e": -1.69, "cell's_moment_μB": {"with_the_guest": 0.0, "glass_alone": 0.0}, "wavenumbers_per_cm": "444, 602, 638", "partial_volume_Å³": 5.1, "estimated_change_at_a_relaxed_volume_eV": -0.03, "host's_largest_move_Å": "Ta 0.13", "without_the_guest": "the glass relaxes back", "atoms_near": "Ta -0.75 -1.73 -0.88; Ta -0.84 1.21 -1.48; Ta -0.81 1.28 1.47; Ta 1.82 1.07 -0.33; Ta 0.59 -1.19 1.69; N -0.89 -0.61 -2.66; N -1.56 2.64 -0.16"}, "highest_saddle": {"neighbours_Å": "Ta 2.02, Ta 2.12, Ta 2.15, Ta 2.33, Ta 2.33", "charge_e": -1.64, "cell's_moment_μB": {"with_the_guest": 0.0, "glass_alone": 0.0}, "wavenumbers_per_cm": "156, 398, 632", "partial_volume_Å³": 4.8, "estimated_change_at_a_relaxed_volume_eV": -0.03, "host's_largest_move_Å": "Ta 0.39", "without_the_guest": "the glass relaxes back", "atoms_near": "Ta -2.02 0.09 0.03; Ta 1.55 1.07 0.97; Ta 1.36 -1.48 -0.76; Ta 0.16 -1.03 2.08; Ta -0.05 0.66 -2.23; N 1.95 0.63 -1.57; Ta -0.46 3.00 0.19; N -2.18 0.21 -2.13; Ta -1.52 -2.03 -2.17; Ta -1.45 -2.89 0.92"}, "total_energies_over_the_lowest_site's_on_the_searches'_settings_eV": {"an_even_sample_of_the_places": [["6 Ta", 0.69], ["5 Ta", 0.82], ["5 Ta", 1.17], ["5 Ta", 1.39], ["5 Ta", 1.42], ["4 Ta", 1.77], ["6 Ta", 1.99], ["5 Ta", 2.64], ["6 Ta", 3.19], ["1 N, 4 Ta", 4.95]], "one_period_of_the_chain": [{"from": "7 Ta", "site_eV": 0.77, "jump_Å": 2.6, "through": "4 Ta", "converged_saddle_eV": 2.2}, {"from": "6 Ta", "site_eV": 1.68, "jump_Å": 1.1, "through": "5 Ta", "top_eV": 1.68}, {"from": "6 Ta", "site_eV": 1.44, "jump_Å": 1.9, "through": "5 Ta", "top_eV": 2.14}, {"from": "5 Ta", "site_eV": 1.55, "jump_Å": 2.1, "through": "5 Ta", "top_eV": 2.1}, {"from": "5 Ta", "site_eV": 1.67, "jump_Å": 1.0, "through": "4 Ta", "top_eV": 1.69}, {"from": "4 Ta", "site_eV": 1.69, "jump_Å": 1.6, "through": "4 Ta", "top_eV": 1.79}, {"from": "5 Ta", "site_eV": 0.98, "jump_Å": 2.7, "through": "5 Ta", "top_eV": 1.66}, {"from": "5 Ta", "site_eV": 0.95, "jump_Å": 1.8, "through": "4 Ta", "top_eV": 1.89}, {"from": "5 Ta", "site_eV": 1.58, "jump_Å": 0.9, "through": "5 Ta", "top_eV": 1.73}, {"from": "5 Ta", "site_eV": 1.22, "jump_Å": 1.6, "through": "5 Ta", "top_eV": 1.46}, {"from": "5 Ta", "site_eV": 1.17, "jump_Å": 2.7, "through": "5 Ta", "top_eV": 1.68}, {"from": "5 Ta", "site_eV": 0.1, "jump_Å": 1.5, "through": "4 Ta", "top_eV": 1.79}, {"from": "5 Ta", "site_eV": 1.34, "jump_Å": 1.6, "through": "4 Ta", "top_eV": 1.54}, {"from": "6 Ta", "site_eV": 1.27, "jump_Å": 1.5, "through": "5 Ta", "top_eV": 1.64}, {"from": "6 Ta", "site_eV": 0.44, "jump_Å": 1.8, "through": "4 Ta", "top_eV": 2.14}, {"from": "5 Ta", "site_eV": 2.05, "jump_Å": 1.5, "through": "4 Ta", "top_eV": 2.23}]}}}, "cell 2": {"search": "On the potential, 220 starts, 100 shakes of the lower sites and 302 rough paths gave sites at 146 places over 1 Å apart, and 59 saddles. No saddles were found to join 2 of the paths that were refined, which count by their highest points.", "solution_energy_eV": {"r²SCAN": -2.78, "PBEsol": -2.89, "RPBE": -2.1}, "activation_energy_of_permeation_eV": {"r²SCAN": -0.33, "PBEsol": -0.37, "RPBE": 0.14}, "activation_energy_of_diffusion_eV": {"r²SCAN": 2.44, "PBEsol": 2.52, "RPBE": 2.24}, "r²SCAN": {"lowest_site": {"neighbours_Å": "Ta 2.08, Ta 2.10, Ta 2.22, Ta 2.31, Ta 2.39, Ta 2.39", "charge_e": -1.74, "cell's_moment_μB": {"with_the_guest": 0.0, "glass_alone": 0.0}, "wavenumbers_per_cm": "298, 436, 638", "partial_volume_Å³": 3.8, "estimated_change_at_a_relaxed_volume_eV": -0.02, "host's_largest_move_Å": "Ta 0.53", "without_the_guest": "the glass relaxes back", "atoms_near": "Ta 1.36 1.47 0.53; Ta -1.10 -1.63 -0.75; Ta -0.64 -0.26 2.11; Ta -0.47 1.38 -1.79; Ta -2.09 1.15 0.16; Ta 1.34 -1.88 0.61; Ta 2.19 -0.22 -2.14"}, "highest_saddle": {"neighbours_Å": "Ta 1.98, Ta 1.99, Ta 2.04, Ta 2.08", "charge_e": -1.6, "cell's_moment_μB": {"with_the_guest": 0.0, "glass_alone": 0.0}, "wavenumbers_per_cm": "335, 493, 648", "partial_volume_Å³": 8.8, "estimated_change_at_a_relaxed_volume_eV": -0.07, "host's_largest_move_Å": "Ta 0.41", "without_the_guest": "the glass relaxes back", "atoms_near": "Ta 1.86 0.18 -0.66; Ta -0.83 0.34 1.78; Ta -0.94 1.20 -1.35; Ta -0.63 -1.94 -0.40; N -0.95 -1.79 1.80; N -0.87 2.44 1.23; Ta 1.49 -2.16 1.52; Ta 0.71 -0.97 -2.84; Ta -3.12 -0.44 0.06; Ta 2.12 0.43 2.56"}, "total_energies_over_the_lowest_site's_on_the_searches'_settings_eV": {"an_even_sample_of_the_places": [["5 Ta", 0.61], ["6 Ta", 0.82], ["5 Ta", 1.19], ["5 Ta", 1.64], ["6 Ta", 1.58], ["5 Ta", 1.6], ["4 Ta", 1.84], ["5 Ta", 2.09], ["6 Ta", 2.62], ["1 N, 3 Ta", 4.68]], "one_period_of_the_chain": [{"from": "5 Ta", "site_eV": 1.52, "jump_Å": 2.4, "through": "4 Ta", "converged_saddle_eV": 2.48}, {"from": "7 Ta", "site_eV": 1.78, "jump_Å": 0.4, "through": "5 Ta", "top_eV": 1.78}, {"from": "5 Ta", "site_eV": 1.84, "jump_Å": 2.3, "through": "5 Ta", "top_eV": 1.91}, {"from": "4 Ta", "site_eV": 1.66, "jump_Å": 2.3, "through": "4 Ta", "top_eV": 1.93}, {"from": "5 Ta", "site_eV": 1.16, "jump_Å": 1.1, "through": "4 Ta", "top_eV": 1.24}, {"from": "5 Ta", "site_eV": 1.04, "jump_Å": 1.9, "through": "6 Ta", "top_eV": 2.04}, {"from": "5 Ta", "site_eV": 1.1, "jump_Å": 2.0, "through": "6 Ta", "top_eV": 1.66}, {"from": "5 Ta", "site_eV": 0.61, "jump_Å": 2.2, "through": "5 Ta", "top_eV": 2.08}, {"from": "5 Ta", "site_eV": 1.6, "jump_Å": 1.3, "through": "4 Ta", "top_eV": 1.76}, {"from": "6 Ta", "site_eV": 0.45, "jump_Å": 1.7, "through": "4 Ta", "top_eV": 1.62}, {"from": "6 Ta", "site_eV": 0.34, "jump_Å": 1.6, "through": "4 Ta", "top_eV": 1.73}, {"from": "5 Ta", "site_eV": 1.59, "jump_Å": 1.4, "through": "4 Ta", "top_eV": 1.63}, {"from": "5 Ta", "site_eV": 0.45, "jump_Å": 3.1, "through": "4 Ta", "rough_path's_top_eV": 1.89}, {"from": "5 Ta", "site_eV": 0.48, "jump_Å": 2.3, "through": "4 Ta", "top_eV": 1.83}, {"from": "6 Ta", "site_eV": 1.23, "jump_Å": 2.3, "through": "4 Ta", "top_eV": 1.98}, {"from": "6 Ta", "site_eV": 0.49, "jump_Å": 1.6, "through": "4 Ta", "top_eV": 1.59}, {"from": "6 Ta", "site_eV": 1.29, "jump_Å": 0.1, "through": "6 Ta", "top_eV": 1.66}, {"from": "6 Ta", "site_eV": 1.09, "jump_Å": 1.5, "through": "5 Ta", "top_eV": 1.85}, {"from": "5 Ta", "site_eV": 1.73, "jump_Å": 1.2, "through": "4 Ta", "top_eV": 1.99}, {"from": "5 Ta", "site_eV": 1.91, "jump_Å": 1.0, "through": "4 Ta", "top_eV": 1.95}, {"from": "5 Ta", "site_eV": 1.47, "jump_Å": 0.9, "through": "5 Ta", "top_eV": 1.53}, {"from": "5 Ta", "site_eV": 1.53, "jump_Å": 1.3, "through": "5 Ta", "top_eV": 1.82}, {"from": "6 Ta", "site_eV": 1.08, "jump_Å": 1.0, "through": "5 Ta", "top_eV": 1.41}, {"from": "5 Ta", "site_eV": 1.53, "jump_Å": 1.4, "through": "4 Ta", "top_eV": 1.85}, {"from": "5 Ta", "site_eV": 1.88, "jump_Å": 1.3, "through": "4 Ta", "top_eV": 2.07}, {"from": "5 Ta", "site_eV": 1.07, "jump_Å": 1.6, "through": "5 Ta", "top_eV": 1.29}, {"from": "6 Ta", "site_eV": 0.16, "jump_Å": 1.5, "through": "5 Ta", "top_eV": 0.95}, {"from": "6 Ta", "site_eV": 0.74, "jump_Å": 1.6, "through": "5 Ta", "top_eV": 1.22}, {"from": "6 Ta", "site_eV": 0.83, "jump_Å": 1.9, "through": "4 Ta", "top_eV": 2.51}]}}}, "cell 3": {"search": "On the potential, 220 starts, 100 shakes of the lower sites and 367 rough paths gave sites at 163 places over 1 Å apart, and 69 saddles. No saddles were found to join 5 of the paths that were refined, which count by their highest points. Of its 186 minima, 3 weren't used, as the glass there had made a move that, on the potential, also lowers it without the guest.", "solution_energy_eV": {"r²SCAN": -2.82, "PBEsol": -2.93, "RPBE": -2.11}, "activation_energy_of_permeation_eV": {"r²SCAN": -0.92, "PBEsol": -1.04, "RPBE": -0.42}, "activation_energy_of_diffusion_eV": {"r²SCAN": 1.89, "PBEsol": 1.89, "RPBE": 1.69}, "r²SCAN": {"lowest_site": {"neighbours_Å": "Ta 2.14, Ta 2.15, Ta 2.18, Ta 2.20, Ta 2.27, Ta 2.30", "charge_e": -1.74, "cell's_moment_μB": {"with_the_guest": 0.0, "glass_alone": 0.0}, "wavenumbers_per_cm": "394, 513, 590", "partial_volume_Å³": 2.6, "estimated_change_at_a_relaxed_volume_eV": -0.01, "host's_largest_move_Å": "Ta 0.13", "without_the_guest": "the glass relaxes back", "atoms_near": "Ta 1.77 1.05 0.60; Ta -1.77 -0.75 -0.97; Ta -1.21 1.72 0.58; Ta 0.66 -2.09 0.24; Ta 1.10 -0.19 -1.98; Ta -0.55 -0.58 2.16; N 1.33 0.37 2.63; N -0.94 -0.49 -2.94; Ta -1.01 1.65 -2.71"}, "highest_saddle": {"neighbours_Å": "Ta 1.96, Ta 2.00, Ta 2.20, Ta 2.26, Ta 2.31", "charge_e": -1.69, "cell's_moment_μB": {"with_the_guest": 0.0, "glass_alone": 0.0}, "wavenumbers_per_cm": "271, 380, 787", "partial_volume_Å³": 7.6, "estimated_change_at_a_relaxed_volume_eV": -0.06, "host's_largest_move_Å": "Ta 0.32", "without_the_guest": "the glass relaxes back", "atoms_near": "Ta 0.99 -0.66 -1.55; Ta -0.59 1.47 1.22; Ta -1.01 -1.92 0.40; Ta 1.48 -0.69 1.57; Ta -1.67 0.87 -1.34; Ta 2.61 1.33 0.00"}, "total_energies_over_the_lowest_site's_on_the_searches'_settings_eV": {"an_even_sample_of_the_places": [["6 Ta", 0.59], ["6 Ta", 0.57], ["5 Ta", 1.04], ["6 Ta", 1.13], ["6 Ta", 1.61], ["5 Ta", 1.65], ["5 Ta", 1.9], ["5 Ta", 2.08], ["1 N, 5 Ta", 4.3], ["1 N, 4 Ta", 5.61]], "one_period_of_the_chain": [{"from": "5 Ta", "site_eV": 2.03, "jump_Å": 1.8, "through": "5 Ta", "converged_saddle_eV": 1.95}, {"from": "6 Ta", "site_eV": 0.64, "jump_Å": 1.6, "through": "4 Ta", "top_eV": 1.62}, {"from": "6 Ta", "site_eV": 0.41, "jump_Å": 3.2, "through": "5 Ta", "rough_path's_top_eV": 2.01}, {"from": "6 Ta", "site_eV": 0.38, "jump_Å": 2.7, "through": "4 Ta", "rough_path's_top_eV": 1.52}, {"from": "7 Ta", "site_eV": 0.31, "jump_Å": 1.9, "through": "5 Ta", "top_eV": 1.18}, {"from": "5 Ta", "site_eV": 0.96, "jump_Å": 1.3, "through": "4 Ta", "top_eV": 1.48}, {"from": "5 Ta", "site_eV": 1.04, "jump_Å": 1.7, "through": "5 Ta", "top_eV": 1.7}, {"from": "6 Ta", "site_eV": 0.73, "jump_Å": 1.6, "through": "5 Ta", "top_eV": 1.91}, {"from": "6 Ta", "site_eV": 1.79, "jump_Å": 0.7, "through": "5 Ta", "top_eV": 1.7}, {"from": "5 Ta", "site_eV": 1.05, "jump_Å": 2.3, "through": "5 Ta", "top_eV": 1.88}, {"from": "5 Ta", "site_eV": 0.87, "jump_Å": 0.5, "saddle": "none on the potential"}, {"from": "6 Ta", "site_eV": 1.28, "jump_Å": 1.4, "through": "5 Ta", "top_eV": 1.92}, {"from": "5 Ta", "site_eV": 1.45, "jump_Å": 1.4, "through": "4 Ta", "top_eV": 2.0}, {"from": "6 Ta", "site_eV": 1.31, "jump_Å": 1.4, "saddle": "none on the potential"}]}}}}, "doubts": ["The chain is one on which the added N atom itself travels. Trading places with the host's own N wasn't searched, and may be easier."], "run_times": ["r²SCAN relaxation of the glass alone, in VASP, 3 runs (100 atoms): 364 to 427 s each on 16 vCPUs (AMD EPYC).", "a map of the guest's sites and hops on the learned potential PET-MAD-S 1.6, 3 runs (101 atoms): 1,883 to 2,765 s each on 32 vCPUs (AMD EPYC, Intel Xeon).", "r²SCAN single points, relaxations and vibrations at the guest's sites, in VASP, 4 runs (101 atoms): 339 to 2,294 s each on 32 vCPUs (AMD EPYC, Intel Xeon).", "final r²SCAN single point without spin, in VASP, 11 runs (100 to 101 atoms): 831 to 1,589 s each on 32 vCPUs (AMD EPYC, Intel Xeon).", "final r²SCAN single point with spin, in VASP, 3 runs (100 atoms): 2,151 to 3,252 s each on 32 vCPUs (AMD EPYC, Intel Xeon).", "r²SCAN single points with and without spin, in VASP, 8 runs (100 to 101 atoms): 413 to 1,536 s each on 16 vCPUs (AMD EPYC, Intel Xeon).", "final PBEsol single point without spin, in VASP, 11 runs (100 to 101 atoms): 310 to 632 s each on 32 vCPUs (AMD EPYC, Intel Xeon).", "final RPBE single point without spin, in VASP, 11 runs (100 to 101 atoms): 427 to 608 s each on 32 vCPUs (AMD EPYC, Intel Xeon).", "r²SCAN relaxation of the glass with its guest taken out, in VASP, 8 runs (100 atoms): 326 to 699 s each on 16 vCPUs (AMD EPYC, Intel Xeon).", "r²SCAN single points, saddles and vibrations along the guest's chains of hops, in VASP, 3 runs (101 atoms): 3,457 to 8,066 s each on 32 vCPUs (AMD EPYC, Intel Xeon).", "r²SCAN single points of the guest's gas or crystal, in VASP (2 atoms): 238 s on 16 vCPUs (Intel Xeon).", "PBEsol single points of the guest's gas or crystal, in VASP (2 atoms): 214 s on 16 vCPUs (AMD EPYC).", "RPBE single points of the guest's gas or crystal, in VASP (2 atoms): 328 s on 16 vCPUs (AMD EPYC)."]}